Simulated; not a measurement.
{"formula": "AcURu2", "space_group": "R-3m", "property": "plasma frequency and Fermi velocity", "method": {"name": "r²SCAN", "program": "The DFT code and BoltzTraP2 26.3.1", "known_error": "In our tests on 28 metals, its plasma frequencies missed the measured ones by 13% in the median and were mostly too high, most of all in the magnets Fe and FeSn, at 1.7 and 2.6 times the measured."}, "notes": ["BoltzTraP2 interpolated the bands from 638 irreducible k-points. The sums over the Fermi surface are at 300 K, without spin–orbit coupling. The plasma frequency is Drude's, unscreened. All electrons are taken to have one mean free path λ, which isn't calculated. Correlations that make electrons heavier are left out.", "In reality an actinide's 5f bands are much changed by spin–orbit coupling and by correlation, which are left out, so these figures are only a rough guide wherever those bands reach the Fermi level.", "These are the figures of the magnetic order that is given, and can change much with that order.", "The remaining notes are on the crystal's structure and ground state.", "A partly filled 5f shell has several states in r²SCAN, and a calculation can end in one that is up to 0.1 eV per atom above the lowest, with another gap and another ranking of the magnetic orders. In our tests, r²SCAN's volumes for metals with moments on uranium ran from 4% too small to 7% too large.", "DFT can miss strong correlation in the 5f bands of uranium, so the real states at the Fermi level may be quite different.", "r²SCAN can give a metal moments that are too large, or that the real one lacks, and can choose the wrong order."], "caution": "The crystal's structure or ground state is in some doubt; see the notes after the results.", "values": {"plasma_frequency_eV": 2.68, "rms_fermi_velocity_1e5_m_per_s": 3.24, "resistivity_times_mean_free_path_1e-16_ohm_m2": 24.1, "lowest_plasma_frequency_eV": 1.9, "highest_plasma_frequency_eV": 2.99, "resistivity_times_mean_free_path_along_best_axis_1e-16_ohm_m2": 19.7, "resistivity_times_mean_free_path_along_worst_axis_1e-16_ohm_m2": 43.2, "spin_polarisation_of_current_percent": -16}, "structure": {"cell": {"a": 4.377, "c": 17.699}, "sites": [["Ac", "3a", 0, 0, 0], ["U", "3b", 0, 0, 0.5], ["Ru", "6c", 0, 0, 0.2]], "relaxed_in": "r²SCAN", "starting_structure": "a calculated one from the Alexandria database"}, "ground_state": {"method": "r²SCAN", "program": "dft", "energy_above_hull_meV_per_atom": 0, "magnetic_order": "ferromagnetic"}, "notes_on_the_results": {"notes": ["The plasma frequency is 2.99 eV in the ab plane and 1.90 along c, with a root mean square of 2.68.", "The resistivity times λ is 19.7 × 10⁻¹⁶ Ω m² in the ab plane and 43.2 along c, with a harmonic mean of 24.1.", "The mean plasma frequency is 1.74 eV for the majority spin and 2.03 eV for the minority spin, which add in squares. In these sums the two spins have 0.36 and 0.27 states per eV and atom, with root-mean-square velocities of 2.79 and 3.77 × 10⁵ m/s. With one relaxation time, the current's spin polarisation is 16%, in favour of the minority spin.", "The remaining notes are on the crystal's structure and ground state.", "The ground state's moments on uranium are the spins alone, without the orbital moments that spin–orbit coupling brings. The real moments on uranium, and their order, may be quite different, and in many such metals they vanish.", "Spin–orbit coupling takes the ground state's density of states at the Fermi level from 0.64 to 0.88 per eV per atom. So large a change may come from a sharp peak, and is then unreliable."]}, "run_times": {"this_property": ["r²SCAN single point with band energies, 5 runs (4 atoms, 2,704 k-points, spin-polarised): from 44 s (bands at 264 k-points) to 1.8 min (bands at 320 k-points) on 16 vCPUs (Intel Xeon), summing to 6.3 min.", "BoltzTraP2, band interpolation and Boltzmann transport, 3 runs (4 atoms, 12 bands): from 6 s (98 irreducible k-points) to 10 s (638 irreducible k-points) on 4 vCPUs (AMD EPYC), summing to 25 s.", "Together these used 1.7 vCPU-hours."]}}